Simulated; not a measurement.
{"formula": "KAg3Cd(CN)6", "space_group": "P312", "property": "effective masses", "method": {"name": "r²SCAN without spin–orbit coupling or phonons, as the bare bands' conductivity masses, averaged over each edge's carriers at 300 K", "program": "The DFT code and BoltzTraP2 26.3.1", "known_error": "In our tests against HSE06 with spin–orbit coupling, r²SCAN's mean masses were 8% off for the electrons of 12 semiconductors and 13% off for the holes of nine, which were mostly too light."}, "notes": ["A carrier's mass is the harmonic mean over directions.", "The distance to the next band is the least at one k-point, among the states within 0.1 eV of the edge.", "Spin–orbit coupling splits a degenerate valence top, and can make the holes' density-of-states mass lighter.", "The remaining notes are on the crystal's structure and ground state.", "The gap in r²SCAN is typically 20 to 30% too narrow, by our tests."], "structure": {"cell": {"a": 6.793, "c": 8.455}, "sites": [["K", "1a", 0, 0, 0], ["Ag", "3k", 0.8264, 0.1736, 0.5], ["Cd", "1c", "1/3", "2/3", 0], ["C", "6l", 0.3383, 0.0227, 0.2892], ["N", "6l", 0.0649, 0.3928, 0.1692]], "relaxed_in": "r²SCAN", "starting_structure": "a calculated one from the Materials Cloud three-dimensional crystals database, as copied in the data set Massive Atomic Diversity"}, "values": {"electron_mass_mₑ": 0.62, "electron_masses_by_direction_mₑ": {"in the ab plane": 0.45, "along c": 2.5}, "electron_density_of_states_mass_mₑ": 0.75, "effective_density_of_conduction_states_at_300_K_per_cm3": 1.6e+19, "conduction_bottom_at": "Γ", "distance_to_the_next_conduction_band_eV": 1.14, "hole_mass_mₑ": 1.8, "hole_masses_by_direction_mₑ": {"in the ab plane": 1.5, "along c": 3.0}, "hole_density_of_states_mass_mₑ": 2.6, "effective_density_of_valence_states_at_300_K_per_cm3": 1.1e+20, "valence_top_at": "Γ", "distance_to_the_next_valence_band_eV": 0.0}, "ground_state": {"method": "r²SCAN", "program": "dft", "energy_above_hull_meV_per_atom": 311, "magnetic_order": "none"}, "notes_on_the_results": {"notes": ["Two bands meet at the valence top, to within 5 meV."]}, "run_times": {"this_property": ["r²SCAN single point with band energies, 2 runs (17 atoms, 48 k-points): 23 s (bands at 1 k-point) and 36 s (bands at 27 k-points) on 4 vCPUs (Intel Xeon).", "r²SCAN single point with band energies, 4 runs (17 atoms, 48 k-points): from 10 s (bands at 90 k-points) to 58 s (bands at 320 k-points) on 16 vCPUs, summing to 1.7 min.", "BoltzTraP2, band interpolation and Boltzmann transport (17 atoms, 3 bands, 155 irreducible k-points): 2 s on 4 vCPUs (AMD EPYC).", "Together these used 32 vCPU-minutes."]}}